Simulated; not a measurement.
{"formula": "BaCoGa4", "space_group": "Pmma", "property": "a calculation that gave no result", "of": {"calculation": "a calculation of field gradients", "settings": {"element": "Ga", "spin_orbit": false}}, "method": {"name": "a calculation of field gradients, for the crystal as relaxed in r²SCAN", "program": "dft"}, "notes": ["The remaining notes are on the crystal's structure and ground state.", "r²SCAN puts the magnetic metals Cr, Fe and Co too low in energy beside many of their compounds, so one that has been made can seem unstable, most of all where that element is among its competing phases."], "caution": "The crystal's structure or ground state is in some doubt; see the notes after the results.", "structure": {"cell": {"a": 7.735, "b": 4.011, "c": 7.774}, "sites": [["Ba", "2e", 0.25, 0, 0.4026], ["Co", "2e", 0.25, 0, 0.8435], ["Ga", "2a", 0, 0, 0], ["Ga", "2f", 0.25, 0.5, 0.059], ["Ga", "4j", 0.0765, 0.5, 0.7486]], "relaxed_in": "r²SCAN", "starting_structure": "a calculated one from the Alexandria database"}, "ground_state": {"method": "r²SCAN", "program": "dft", "energy_above_hull_meV_per_atom": 81, "magnetic_order": "antiferromagnetic", "kind_of_order_is_decided_in_this_method": false}, "notes_on_the_results": {"notes": ["The electrons settled in another state when they were calculated again.", "The remaining notes are on the crystal's structure and ground state.", "The magnetic order is undecided, since the lowest states are too close to rank with confidence. Only some starts reach its moments, and DFT often gives such a metal moments that the real one lacks, so this one's may not be real."]}, "run_times": {"this_calculation": ["r²SCAN single point with electric field gradients, 3 runs (24 atoms, spin-polarised): from 2.2 min (216 k-points) to 6.1 min (396 k-points) on 16 vCPUs (AMD EPYC), summing to 13 min."]}}